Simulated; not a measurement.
{"formula": "TiNb3V8", "space_group": "P3m1", "property": "plasma frequency and Fermi velocity", "method": {"name": "r²SCAN", "program": "The DFT code and BoltzTraP2 26.3.1", "known_error": "In our tests on 28 metals, its plasma frequencies missed the measured ones by 13% in the median and were mostly too high, most of all in the magnets Fe and FeSn, at 1.7 and 2.6 times the measured."}, "notes": ["BoltzTraP2 interpolated the bands from 2712 irreducible k-points. The sums over the Fermi surface are at 300 K, without spin–orbit coupling. The plasma frequency is Drude's, unscreened. All electrons are taken to have one mean free path λ, which isn't calculated. Correlations that make electrons heavier are left out."], "values": {"plasma_frequency_eV": 2.48, "rms_fermi_velocity_1e5_m_per_s": 1.69, "resistivity_times_mean_free_path_1e-16_ohm_m2": 14.8, "lowest_plasma_frequency_eV": 2.25, "highest_plasma_frequency_eV": 2.59, "resistivity_times_mean_free_path_along_best_axis_1e-16_ohm_m2": 13.5, "resistivity_times_mean_free_path_along_worst_axis_1e-16_ohm_m2": 18.5}, "structure": {"cell": {"a": 5.069, "c": 8.062}, "sites": [["Ti", "1a", 0, 0, 0], ["Nb", "1a", 0, 0, 0.374], ["Nb", "1b", "1/3", "2/3", 0.499], ["Nb", "1b", "1/3", "2/3", 0.8763], ["V", "1c", "2/3", "1/3", 0.4366], ["V", "1c", "2/3", "1/3", 0.9376], ["V", "3d", 0.4969, 0.5031, 0.1861], ["V", "3d", 0.8365, 0.1635, 0.6881]], "relaxed_in": "r²SCAN", "starting_structure": "a calculated one from the Open Quantum Materials Database"}, "ground_state": {"method": "r²SCAN", "program": "dft", "energy_above_hull_meV_per_atom": 21, "magnetic_order": "none"}, "notes_on_the_results": {"notes": ["The plasma frequency is 2.59 eV in the ab plane and 2.25 along c, with a root mean square of 2.48. On their own k-mesh, these sums have 1.24 states per eV and atom at the Fermi level.", "The resistivity times λ is 13.5 × 10⁻¹⁶ Ω m² in the ab plane and 18.5 along c, with a harmonic mean of 14.8."]}, "run_times": {"this_property": ["r²SCAN single point with band energies (12 atoms, 288 k-points, bands at 54 k-points): 17 s on 4 vCPUs (AMD EPYC).", "r²SCAN single point with band energies, 10 runs (12 atoms, 288 k-points): from 17 s (bands at 147 k-points) to 89 s (bands at 991 k-points) on 16 vCPUs (AMD EPYC), summing to 7.4 min.", "BoltzTraP2, band interpolation and Boltzmann transport, 5 runs (12 atoms): from 3 s (9 bands, 54 irreducible k-points) to 53 s (10 bands, 2,712 irreducible k-points) on 4 vCPUs (AMD EPYC), summing to 72 s.", "Together these used 2.1 vCPU-hours."]}}